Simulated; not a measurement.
{"formula": "LaCrTeO6", "space_group": "P-31c", "property": "dielectric response", "method": {"name": "r²SCAN+U (U = 1 eV on Cr) finite displacements for the vibrations and the Born charges, by forces and Berry phases, and HSE06 perturbation theory for the electronic permittivity, at 0 K, in its magnetic order and averaged over that order's domains", "program": "dft", "known_error": "In our tests of this method on magnetic insulators in which HSE06 gave a value, most of them with a U, the electronic permittivity was typically 5% from the measured one (12 crystals, whose mean errors reached 10%), and the static one typically 7% (15, many measured at room temperature, whose mean errors reached 21%)."}, "notes": ["The indices and the reflectance, at normal incidence, hold well below the gap and above the vibrations, and the polarisability is by Clausius and Mossotti's relation. A single permittivity is a mean over directions, and the single index and the reflectance follow from the mean electronic permittivity. The principal indices are listed lowest first, and the birefringence is their spread.", "Tensors have x along a and y in the plane of a and b, and a Born tensor is that of the atom at its site's listed position, with a row for each direction of the field.", "The listed frequencies are harmonic, at Γ and transverse, with each degenerate set given once. Stability away from Γ wasn't calculated.", "The values leave out spin–orbit coupling.", "The remaining notes are on the crystal's structure and ground state.", "In our tests on oxides, the gap in r²SCAN with a U missed measured ones by 0.5 eV on average, and was about as often too wide as too narrow.", "r²SCAN+U can choose the wrong magnetic order, or give one to a crystal that really has none."], "caution": "Some of these results are doubtful; see the notes after them.", "values": {"static_permittivity": 13.5, "electronic_permittivity": 3.76, "ionic_permittivity": 9.74, "refractive_index": 1.94, "principal_refractive_indices": [1.861, 1.977, 1.977], "birefringence": 0.116, "reflectance_below_the_gap": 0.102, "electronic_polarisability_Å3_per_formula_unit": 13.8, "static_permittivity_tensor": [[14.1, 0, 0], [0, 14.1, 0], [0, 0, 12.3]], "electronic_permittivity_tensor": [[3.91, 0, 0], [0, 3.91, 0], [0, 0, 3.46]], "born_charges_e": [{"site": "La", "mean": 4.54, "tensor": [[4.14, -0.1, 0], [0.1, 4.14, 0], [0, 0, 5.33]]}, {"site": "Cr", "mean": 2.9, "tensor": [[3.35, 0, 0], [0, 3.35, 0], [0, 0, 2.0]]}, {"site": "Te", "mean": 5.06, "tensor": [[5.59, 0, 0], [0, 5.59, 0], [0, 0, 4.01]]}, {"site": "O", "mean": -2.08, "tensor": [[-2.31, -0.2, 0.43], [-0.15, -2.05, -0.66], [0.39, -0.75, -1.89]]}], "infrared_active_frequencies_cm-1": [95, 122, 134, 208, 219, 270, 324, 371, 459, 494, 529, 563, 604, 652], "permittivity_that_each_adds": [0.16, 3.55, 1.87, 0.09, 0.1, 0.32, 0.66, 0.01, 1.6, 0.42, 0.32, 0.14, 0.33, 0.16], "other_optical_frequencies_cm-1": [86, 129, 187, 220, 234, 298, 316, 335, 341, 375, 468, 498, 553, 581, 590, 593, 663, 704, 706, 728], "highest_polar_longitudinal_frequency_cm-1": 736}, "structure": {"cell": {"a": 5.173, "c": 10.421}, "sites": [["La", "2b", 0, 0, 0], ["Cr", "2c", "1/3", "2/3", 0.25], ["Te", "2d", "2/3", "1/3", 0.25], ["O", "12i", 0.0089, 0.3757, 0.6462]], "relaxed_in": "r²SCAN+U (U = 1 eV on Cr)", "starting_structure": "a calculated one from the Materials Project"}, "ground_state": {"method": "r²SCAN+U", "program": "dft", "energy_above_hull_meV_per_atom": 0, "magnetic_order": "antiferromagnetic"}, "notes_on_the_results": {"notes": ["Perturbation theory here doesn't take r²SCAN with spin, so the electronic permittivity is HSE06's, on the same structure. The field's k-mesh was a little too coarse. So HSE06's response is corrected by half of the change that PBEsol+U shows from that mesh to a converged one, since HSE06's electronic permittivity changed by about that share in our tests. Uncorrected, the mean electronic permittivity is 3.74.", "Of the 9.74 that the ions add to the mean permittivity, 3.55 comes from the vibration at 122 cm⁻¹ (kinetic energy 65% La, 15% O and 14% Te), 1.87 from that at 134 cm⁻¹ (53% La and 38% O) and 1.60 from that at 459 cm⁻¹ (80% O and 17% Cr). The lowest vibration that adds 0.1 or more is at 95 cm⁻¹ (99% La), and adds 0.16. The polar vibrations' mean frequency, weighted by what each adds and taken over inverse squares, is 158 cm⁻¹.", "The lowest optical vibration's kinetic energy is 46% Te, 35% O and 19% Cr, and the highest one's 79% O and 13% Te.", "The structure's symmetry forbids piezoelectricity.", "A comparison in PBEsol, with a U of 2.8 eV on Cr, on the crystal relaxed again, gave no result. One of its runs stopped before its end. That relaxation, and any run in PBEsol with phonons or Berry phases, count in this record's times, but not in its values."]}, "run_times": {"this_property": ["r²SCAN+U finite-difference Γ-point phonons with their ground state (36 atoms, 24 k-points, spin-polarised): 59 min on 16 vCPUs (AMD EPYC).", "r²SCAN+U single point with Berry-phase polarisation, 55 runs (36 atoms, 45 k-points, spin-polarised): 2.4 to 5.2 min each on 16 vCPUs (AMD EPYC), summing to 3.8 h.", "HSE06 single point (36 atoms, 9 k-points, spin-polarised): 6.0 min on 16 vCPUs (AMD EPYC).", "HSE06 DFPT permittivity and Born charges with their ground state (36 atoms, 9 k-points, spin-polarised): 25 min on 32 vCPUs (AMD EPYC).", "PBEsol+U single point, 3 runs (36 atoms, spin-polarised): from 15 s (24 k-points) to 58 s (96 k-points) on 16 vCPUs (AMD EPYC), summing to 1.9 min.", "PBEsol+U single point with band energies, 4 runs (36 atoms, spin-polarised): from 33 s (84 k-points, bands at 16 k-points) to 89 s (96 k-points, bands at 110 k-points) on 16 vCPUs (AMD EPYC), summing to 3.8 min.", "PBEsol+U DFPT permittivity and Born charges with their ground state (36 atoms, 9 k-points, spin-polarised): 2.9 min on 16 vCPUs (AMD EPYC).", "PBEsol+U DFPT permittivity and Born charges with their ground state (36 atoms, 40 k-points, 80-point k-mesh for the field's response in a reduced basis, spin-polarised): 9.3 min on 32 vCPUs (AMD EPYC).", "PBEsol+U relaxation (36 atoms, 24 k-points, spin-polarised, 6 steps): 58 s on 16 vCPUs (AMD EPYC).", "PBEsol+U DFPT Γ-point phonons, permittivity and Born charges with their ground state, unfinished (36 atoms, 48 k-points, spin-polarised): 3.8 h on 16 vCPUs (AMD EPYC).", "Together these used 159 vCPU-hours."]}}